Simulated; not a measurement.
{"formula": "K3Sn5Cl3F10", "space_group": "Cmcm", "property": "relaxed structure and formation energy", "method": {"name": "r²SCAN+rVV10", "program": "dft", "known_error": "On layered crystals in our tests, it missed measured formation enthalpies by 0.08 eV per atom and volumes by 1.9% on average; but in 131 F-rich crystals, r²SCAN+rVV10, mostly without a U, made every volume smaller than the measured one, by 6% on average. Its competing phases and elements may have used any of our builds. Put on one zero, their energies agreed within 0.13 meV per atom in nine of ten, but about one magnetic run in fifty ended in another state."}, "notes": ["A learned potential took the relaxation's first steps, and DFT finished it. No distortion of lower symmetry was looked for, except any that an order of spins or orbitals brings, so the crystal may be unstable against one.", "The values with spin–orbit coupling rest on a further run, with no atom moved. All the others leave it out.", "The hull is built from a list of measured and predicted phases of these elements, in the same method. Most of those were relaxed by a learned potential and then loosely by DFT, which in a few left the potential's cell as it was.", "A label such as K1 counts that element's sites, in the structure's order.", "The formation energy is relative to bcc K, grey Sn, Cl₂ molecules and F₂ molecules.", "Our list of phases has no other structure of this formula, so none was compared.", "The gap of a halide in r²SCAN+rVV10 is typically 25 to 35% too narrow, by our tests."], "structure": {"cell": {"a": 4.264, "b": 18.889, "c": 20.405}, "sites": [["K", "4a", 0, 0, 0], ["K", "8f", 0, 0.4419, 0.1634], ["Sn", "4c", 0, 0.7962, 0.25], ["Sn", "8f", 0, 0.1315, 0.1495], ["Sn", "8f", 0, 0.3271, 0.4997], ["Cl", "4c", 0, 0.5785, 0.25], ["Cl", "8f", 0, 0.1793, 0.6137], ["F", "4c", 0, 0.3292, 0.25], ["F", "4c", 0, 0.9056, 0.25], ["F", "8f", 0, 0.0268, 0.129], ["F", "8f", 0, 0.1408, 0.0373], ["F", "8f", 0, 0.3754, 0.6007], ["F", "8f", 0, 0.428, 0.0333]], "relaxed_in": "r²SCAN+rVV10", "before_relaxation": {"source": "a measured one from the Crystallography Open Database", "space_group": "Cmcm", "cell": {"a": 4.305, "b": 19.032, "c": 20.733}, "sites": [["K", "4a", 0, 0, 0], ["K", "8f", 0, 0.4422, 0.1607], ["Sn", "4c", 0, 0.7953, 0.25], ["Sn", "8f", 0, 0.129, 0.1482], ["Sn", "8f", 0, 0.3282, 0.5014], ["Cl", "4c", 0, 0.5766, 0.25], ["Cl", "8f", 0, 0.1829, 0.615], ["F", "4c", 0, 0.3259, 0.25], ["F", "4c", 0, 0.9022, 0.25], ["F", "8f", 0, 0.0257, 0.1279], ["F", "8f", 0, 0.1414, 0.0383], ["F", "8f", 0, 0.377, 0.6008], ["F", "8f", 0, 0.4272, 0.0327]]}}, "values": {"formation_energy_eV_per_atom": -2.425, "energy_above_hull_meV_per_atom": 0, "cohesive_energy_eV_per_atom": 3.99, "band_gap_eV": 3.39, "gap_is_direct": false, "least_direct_gap_eV": 3.42, "density_g_per_cm3": 4.07, "volume_Å3_per_atom": 19.57, "magnetic_order": "none", "formation_energy_with_spin_orbit_eV_per_atom": -2.418, "band_gap_with_spin_orbit_eV": 3.37, "least_direct_gap_with_spin_orbit_eV": 3.39, "dimensions_of_bonding": 2, "is_polar": false, "nearest_neighbours_Å": {"Sn–F": 2.02, "K–F": 2.62, "Sn–Cl": 2.82}, "neighbours": {"K1": "8 F (4 at 2.62, 2 at 2.68 and 2 at 2.77 Å)", "K2": "6 F at 2.67 to 2.85 Å and 3 Cl (1 at 3.13 and 2 at 3.29 Å)", "Sn1": "3 F (1 at 2.07 and 2 at 2.22 Å) and 2 Cl at 2.82 Å", "Sn2": "4 F (1 at 2.02, 1 at 2.30 and 2 at 2.36 Å) and 2 Cl at 3.12 Å", "Sn3": "4 F (1 at 2.02, 1 at 2.26 and 2 at 2.35 Å) and 2 Cl at 3.15 Å [1 more Cl at 3.63 Å]", "Cl1": "4 Sn at 3.12 Å and 2 K at 3.13 Å", "Cl2": "3 Sn (1 at 2.82 and 2 at 3.15 Å) and 2 K at 3.29 Å", "F1": "2 Sn at 2.22 Å (147° apart) and 2 K at 2.77 Å", "F2": "1 Sn at 2.07 Å and 4 K at 2.85 Å", "F3 and F6": "1 Sn at 2.02 Å and 3 K at 2.62 to 2.76 Å", "F4": "3 Sn (1 at 2.30 and 2 at 2.35 Å) and 1 K at 2.77 Å", "F5": "3 Sn (1 at 2.26 and 2 at 2.36 Å)"}, "shortest_distances_of_other_pairs_Å": {"K–K": 3.53, "Sn–Sn": 3.61, "K–Sn": 3.9}, "lowest_mixture_of_other_formulas": [{"formula": "KSn2F5", "space_group": "P1", "share_of_atoms": 0.61, "formation_energy_eV_per_atom": -2.643, "structure_is_from": "the Materials Project"}, {"formula": "KSnCl2F", "space_group": "P2_1/m", "share_of_atoms": 0.333, "formation_energy_eV_per_atom": -2.043, "structure_is_from": "Alexandria"}, {"formula": "Sn2ClF3", "space_group": "P2_13", "share_of_atoms": 0.057, "formation_energy_eV_per_atom": -2.167, "structure_is_from": "the Materials Project"}], "energy_above_that_mixture_meV_per_atom": -9}, "measured": ["Measured at 173 K: a = 4.305 Å, b = 19.032 Å and c = 20.733 Å (Merazig et al., Acta Crystallographica E, 2005; COD 2206093). The relaxed volume is 3.2% smaller. In the measured cell, the relaxed fractional coordinates put every atom within 0.08 Å of its measured place.", "Measured: volume 20.22 Å³/atom (173 K, diffraction)."], "notes_on_the_results": {"notes": ["Through its 2 Cl and 3 F, Sn1 shares corners with 6 Sn (Sn–F/Cl–Sn 137 to 147°). Through its 2 Cl and 4 F, Sn2 shares edges with 5 Sn, and corners with 2 Sn (Sn–Cl–Sn 143°). Through its 2 Cl and 4 F, Sn3 shares edges with 4 Sn, and corners with 2 Sn (Sn–Cl–Sn 137°). That count leaves out K.", "The strongest bonds, judged by their lengths, form layers, and the shortest contact between those is Sn–F at 3.60 Å.", "The relaxed crystal is itself among the listed phases, one from the Materials Project, and the Materials Project or the COD lists a sample in its space group.", "No moments survive from a start with parallel spins.", "The band gap is indirect, from Γ to the zone-boundary point k = (0, 1, 0). The least direct gap lies at the zone-boundary point k = (0, 1, 0). Here k is in the reciprocal axes of the conventional cell."]}, "run_times": {"relaxation_and_ground_state": ["The learned potential PET-MAD, first guess at the structure, which DFT may not use (42 atoms): 10 s on 4 vCPUs (Intel Xeon).", "r²SCAN+rVV10 single point (42 atoms, 12 k-points, spin-polarised): 16 s on 16 vCPUs (AMD EPYC).", "r²SCAN+rVV10 single point (42 atoms, 12 k-points): 25 s on 4 vCPUs (AMD EPYC).", "r²SCAN+rVV10 relaxation, 2 runs (42 atoms): 28 s (12 k-points, 9 steps) and 28 s (54 k-points, 2 steps) on 16 vCPUs (AMD EPYC).", "r²SCAN+rVV10 single point with band energies, 2 runs (42 atoms, 12 k-points): 14 s (bands at 8 k-points) and 23 s (bands at 30 k-points) on 16 vCPUs (AMD EPYC).", "r²SCAN+rVV10+SOC single point with band energies (42 atoms, 12 k-points, bands at 12 k-points): 48 s on 16 vCPUs (AMD EPYC).", "Together these used 44 vCPU-minutes."]}}